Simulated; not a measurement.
{"material": "ZrNi on AlGaN₂(0001)", "family": "contacts to nitride semiconductors", "design": {"semiconductor": "AlGaN2", "face": "(0001)", "contact": "ZrNi"}, "name": "ZrNi on AlGaN₂(0001)", "semiconductor": "AlGaN2", "semiconductor_face": "(0001)", "contact": "ZrNi", "contact_structure": "relaxed from COD 2310219", "contact_space_group": "Cmcm", "spin": "none, so any magnetic order is left out", "terminating_element": null, "segregated_element": null, "method": "Periodic cells of alternating semiconductor and contact, each with two interfaces and its own orientation of the contact, which takes the strain. The learned potential PET-MAD chose each cell's endings and arrangement. Our DFT code then relaxed all but the semiconductor's middle in r²SCAN (PAW, 480 eV). A barrier joins r²SCAN's Fermi level to the bulk's HSE06 band edges through the electrostatic potential in that middle, with spin–orbit coupling in the valence edge. It is the named face's, and the interface energy is the mean of that face's and the opposite one's. The interface energy is against the bulk semiconductor and the strained contact, whose strain energy is the learned potential's, at the chemical potentials given, which are in the middle of any range that is left free, and against the pure element for any added atoms. That with no reservoir has each cell at the potentials that favour it least, of those that the two crystals allow with the difference between the two mixed elements held as given. A relaxation has settled once its forces are under 0.12 eV/Å and the next step promises under 0.03 eV, or once they are under 0.35 eV/Å and two steps have gained under 0.03 eV.", "check_against_measurements": {"summary": "This method failed its comparison with measurements on such contacts. Against published electron barriers of 13 contacts on GaN and AlN, it was 1.16 eV off (root mean square), though studies of n-type and p-type layers differ by more than that among themselves. Within one study, the difference between two contacts was 1.00 eV off, which is worse than the 0.42 eV of predicting none. AlGaN₂, BN, most compounds and interface energies are unchecked. That comparison came before the search was made to favour stoichiometric faces, and a rerun of most of its cases was still worse than predicting none. The calculated gaps of GaN and AlN are 3.15 and 5.61 eV, against a measured 3.43 (Liu et al., MRS Proceedings) and 6.02 (Physical Review B 82, 075208, 2010). So these values are this method's, and aren't known to be a real contact's.", "properties": {}}, "notes": ["across this face the ordered alloy is a stack of pure planes, and each face is tried with only three of its four endings, so which parent compound's layer the contact meets, and a surplus of up to a plane, needn't be a preference", "on this polar face the barrier is rough, as the potential's slope in the semiconductor's middle is followed in a straight line to the face", "every interface is clean and at 0 K; the search lets the outer 3 to 4 Å of each crystal mix, which for a reactive metal can take up most or all of the contact, as that may be only 11 Å thick", "the search is short and can miss the lowest arrangement, and the barriers have no image lowering or band bending", "the k-mesh is shifted to leave out the zone's centre, so states at a band's very edge aren't sampled; a negative barrier means that the Fermi level lies in the band, and its size is rough", "VASP supplied the band edges' small steps from the k-mesh to the true extrema, and the spin–orbit shift", "the two mixed elements' chemical potentials differ as the energies of formation of AlN and GaN do, or as nearly as the contact allows", "in choosing the cells, any more or less N than a stoichiometric face has was priced at whichever end of the semiconductor's range of chemical potentials favours it least", "AlGaN₂ is an ordered crystal, which stands for the alloy with equal parts", "the search could add or remove outer atoms, so the element that meets the contact needn't be the one that usually ends this face"], "caution": "Some of these results are doubtful; see the notes after them.", "electron_barrier_eV": 1.41, "hole_barrier_eV": 2.78, "hse06_band_gap_eV": 4.18, "interface_energy_J_per_m2": -0.56, "interface_energy_with_no_reservoir_J_per_m2": 0.47, "values_are": "means over the cells", "cells_without_a_result": 0, "barrier_standard_error_eV": 0.19, "barrier_standard_error_is": "from the 0.27 eV by which such a contact's cells usually scatter", "chemical_potentials_against_the_elements_eV": {"Al": -2.6, "Ga": -0.65, "N": -0.65, "Zr": -0.46, "Ni": -0.46}, "cells": [{"contact_face": "(110)", "contact_strains_percent": [3.9, 3.3], "area_angstrom2": 68.5, "formula": "Al32Ga33N74Ni24Zr30", "electron_barrier_eV": 1.53, "hole_barrier_eV": 2.65, "interface_energy_J_per_m2": -0.62, "rough_electron_barrier_at_the_opposite_face_eV": 0.6, "k_mesh": [6, 2, 1], "largest_force_eV_per_angstrom": 0.11, "relaxation_settled": true, "thickest_mixed_layer_angstrom": 2.8, "contact_atoms": 54, "contact_atoms_over_3.6_angstrom_from_the_semiconductors": 25, "structure_from_the_learned_potential": {"lattice_angstrom": [[0.0, 5.448, 0.0], [-12.582, 0.0, 0.0], [3.824, -0.13, 35.389]], "species": ["Zr", "Zr", "Zr", "Ni", "Ni", "Ni", "Ni", "Ni", "Ni", "N", "Zr", "Zr", "Zr", "Zr", "Zr", "Zr", "N", "N", "N", "N", "N", "N", "N", "N", "Ga", "Ga", "Ga", "Ga", "Ga", "Ga", "Ga", "Ga", "N", "N", "N", "N", "N", "N", "N", "N", "Al", "Al", "Al", "Al", "Al", "Al", "Al", "Al", "N", "N", "N", "N", "N", "N", "N", "N", "Ga", "Ga", "Ga", "Ga", "Ga", "Ga", "Ga", "Ga", "N", "N", "N", "N", "N", "N", "N", "N", "Al", "Al", "Al", "Al", "Al", "Al", "Al", "Al", "N", "N", "N", "N", "N", "N", "N", "N", "Ga", "Ga", "Ga", "Ga", "Ga", "Ga", "Ga", "Ga", "N", "N", "N", "N", "N", "N", "N", "N", "Al", "Al", "Al", "Al", "Al", "Al", "Al", "Al", "N", "N", "N", "N", "N", "N", "N", "N", "Ga", "Ga", "Ga", "Ga", "Ga", "Ga", "Ga", "Ga", "Al", "N", "N", "N", "N", "N", "Al", "N", "Al", "Al", "Al", "N", "Al", "Al", "N", "Al", "N", "N", "N", "N", "N", "Zr", "N", "Zr", "Zr", "N", "Ga", "Zr", "Zr", "Zr", "Ni", "Ni", "Ni", "Ni", "Ni", "Ni", "N", "N", "Zr", "Zr", "Zr", "Zr", "Zr", "Zr", "Ni", "Ni", "Ni", "Ni", "Ni", "Ni", "Zr", "Zr", "Zr", "Zr", "Zr", "Zr", "Ni", "Ni", "Ni", "Ni", "Ni", "Ni", "Zr", "Zr", "Zr"], "cartesian_positions_angstrom": [[-1.032, 2.619, -15.036], [-9.418, 2.72, -15.091], [-5.202, 2.655, -15.012], [-1.082, 5.42, -14.224], [-5.154, -0.006, -14.246], [-9.409, 5.378, -14.215], [-11.508, 3.948, -13.878], [-3.118, 3.83, -13.743], [-7.319, 3.951, -13.862], [-9.424, 1.609, -13.161], [-3.114, 0.914, -12.818], [-7.421, 1.075, -12.682], [-11.422, 1.056, -12.68], [-5.443, 3.881, -12.236], [-9.431, 3.608, -12.168], [-0.779, 3.837, -12.235], [-3.15, 5.607, -10.614], [-10.992, 2.617, -10.67], [-9.439, 5.28, -10.629], [-1.562, 2.834, -10.453], [-12.584, 5.424, -10.676], [-6.283, -0.011, -10.674], [-4.733, 2.845, -10.443], [-7.888, 2.62, -10.667], [-3.149, 1.952, -9.83], [-12.605, 1.8, -9.872], [-1.645, 4.687, -9.763], [-11.066, 4.473, -9.864], [-9.438, 1.647, -9.881], [-6.271, 1.812, -9.87], [-7.802, 4.479, -9.871], [-4.649, 4.695, -9.746], [0.005, 1.802, -7.934], [-3.145, 1.848, -7.888], [-1.583, 4.584, -7.866], [-11.02, 4.507, -7.94], [-9.436, 1.768, -7.95], [-7.85, 4.51, -7.944], [-6.296, 1.806, -7.931], [-4.708, 4.587, -7.854], [-1.566, 2.738, -7.309], [0.013, 5.451, -7.293], [-7.871, 2.696, -7.327], [-11.003, 2.694, -7.326], [-4.725, 2.738, -7.306], [-9.436, 5.411, -7.329], [-3.143, 0.05, -7.247], [-6.306, 0.006, -7.29], [-9.438, -0.012, -5.459], [-11.004, 2.716, -5.454], [-6.304, 5.45, -5.431], [-7.871, 2.717, -5.455], [-3.146, 5.462, -5.4], [-4.728, 2.731, -5.437], [0.01, 0.001, -5.433], [-1.565, 2.732, -5.44], [-11.005, 4.531, -4.75], [-12.578, 1.819, -4.747], [-7.87, 4.531, -4.75], [-9.437, 1.804, -4.755], [-4.725, 4.546, -4.742], [-6.297, 1.82, -4.747], [-1.567, 4.546, -4.741], [-3.146, 1.836, -4.74], [-11.009, 4.54, -2.798], [-12.582, 1.816, -2.798], [-7.864, 4.54, -2.798], [-9.436, 1.816, -2.798], [-4.718, 4.54, -2.798], [-6.291, 1.816, -2.798], [-1.573, 4.54, -2.798], [-3.145, 1.816, -2.798], [-9.436, 0.0, -2.226], [-11.009, 2.724, -2.226], [-6.291, 5.448, -2.226], [-7.864, 2.724, -2.226], [-3.145, 5.448, -2.226], [-4.718, 2.724, -2.226], [0.0, 0.0, -2.226], [-1.573, 2.724, -2.226], [-9.436, 0.0, -0.334], [-11.009, 2.724, -0.334], [-6.291, 5.448, -0.334], [-7.864, 2.724, -0.334], [-3.145, 5.448, -0.334], [-4.718, 2.724, -0.334], [0.0, 0.0, -0.334], [-1.573, 2.724, -0.334], [-11.009, 4.54, 0.334], [-12.582, 1.816, 0.334], [-7.864, 4.54, 0.334], [-9.436, 1.816, 0.334], [-4.718, 4.54, 0.334], [-6.291, 1.816, 0.334], [-1.573, 4.54, 0.334], [-3.145, 1.816, 0.334], [-11.009, 4.54, 2.3], [-12.582, 1.816, 2.3], [-7.864, 4.54, 2.3], [-9.436, 1.816, 2.3], [-4.718, 4.54, 2.3], [-6.291, 1.816, 2.3], [-1.573, 4.54, 2.3], [-3.145, 1.816, 2.3], [-9.436, 0.0, 2.872], [-11.009, 2.724, 2.872], [-6.291, 5.448, 2.872], [-7.864, 2.724, 2.872], [-3.145, 5.448, 2.872], [-4.718, 2.724, 2.872], [0.0, 0.0, 2.872], [-1.573, 2.724, 2.872], [-9.463, -0.002, 4.746], [-11.043, 2.739, 4.777], [-6.272, 5.44, 4.762], [-7.87, 2.728, 4.847], [-3.135, 5.451, 4.775], [-4.692, 2.716, 4.771], [0.004, 0.007, 4.795], [-1.574, 2.718, 4.807], [-11.016, 4.543, 5.457], [-12.59, 1.811, 5.472], [-7.88, 4.61, 5.35], [-9.51, 1.795, 5.357], [-4.684, 4.527, 5.407], [-6.24, 1.8, 5.352], [-1.568, 4.542, 5.44], [-3.133, 1.799, 5.464], [-7.888, 2.748, 7.375], [-9.449, 1.818, 7.336], [-4.706, 4.513, 7.353], [-7.887, 4.577, 7.34], [-10.952, 4.56, 7.432], [-1.569, 4.537, 7.408], [-1.581, 2.731, 7.975], [-6.313, 1.799, 7.384], [-6.272, 5.391, 7.874], [-10.936, 2.757, 8.014], [-9.406, 0.072, 8.048], [-12.549, 1.808, 7.51], [-12.559, 5.386, 8.006], [-4.76, 2.738, 7.981], [-3.176, 1.786, 7.483], [-3.155, 5.382, 8.035], [-6.309, 5.374, 9.698], [-10.771, 2.771, 9.886], [-12.496, 5.259, 9.9], [-9.221, 0.322, 9.942], [-3.237, 5.286, 9.95], [-6.856, 1.766, 10.352], [-5.014, 2.754, 9.849], [-12.463, 1.775, 10.52], [-3.318, 1.787, 10.636], [-1.614, 2.772, 9.843], [-7.832, 4.549, 10.683], [-10.641, 4.541, 10.965], [-1.572, 4.531, 11.085], [-5.032, 4.528, 11.167], [-9.6, 1.827, 11.327], [-5.448, 1.784, 12.519], [-1.424, 1.798, 12.586], [-7.648, 0.573, 12.702], [-12.032, 0.361, 12.938], [-3.39, 0.439, 13.102], [-9.918, 3.301, 12.796], [-5.494, 3.563, 13.18], [-7.767, 3.162, 13.165], [-11.92, 3.016, 13.53], [-3.366, 3.133, 13.626], [-9.774, 0.202, 14.076], [-1.362, 0.19, 14.591], [-5.649, 0.026, 14.311], [-9.751, 2.978, 15.008], [-1.351, 2.955, 15.36], [-5.646, 2.845, 15.08], [-7.748, 1.39, 15.404], [-11.789, 1.422, 15.666], [-3.522, 1.414, 15.746], [-7.75, 4.063, 16.412], [-11.735, 4.12, 16.483], [-3.554, 4.096, 16.552], [-9.705, 1.462, 17.235], [-1.361, 1.452, 17.436], [-5.683, 1.463, 17.302], [-9.754, 4.174, 18.194], [-1.369, 4.143, 18.115], [-5.63, 4.211, 18.146], [-7.703, 2.625, 18.705], [-11.841, 2.57, 18.665], [-3.496, 2.606, 18.695], [-7.723, 5.317, 19.445], [-11.852, 5.246, 19.468], [-3.471, 5.329, 19.459]]}, "structure_relaxed_in_r2scan": {"lattice_angstrom": [[0.0, 5.448, 0.0], [-12.582, 0.0, 0.0], [3.86, -0.146, 35.388]], "species": ["Zr", "Zr", "Zr", "Ni", "Ni", "Ni", "Ni", "Ni", "Ni", "N", "Zr", "Zr", "Zr", "Zr", "Zr", "Zr", "N", "N", "N", "N", "N", "N", "N", "N", "Ga", "Ga", "Ga", "Ga", "Ga", "Ga", "Ga", "Ga", "N", "N", "N", "N", "N", "N", "N", "N", "Al", "Al", "Al", "Al", "Al", "Al", "Al", "Al", "N", "N", "N", "N", "N", "N", "N", "N", "Ga", "Ga", "Ga", "Ga", "Ga", "Ga", "Ga", "Ga", "N", "N", "N", "N", "N", "N", "N", "N", "Al", "Al", "Al", "Al", "Al", "Al", "Al", "Al", "N", "N", "N", "N", "N", "N", "N", "N", "Ga", "Ga", "Ga", "Ga", "Ga", "Ga", "Ga", "Ga", "N", "N", "N", "N", "N", "N", "N", "N", "Al", "Al", "Al", "Al", "Al", "Al", "Al", "Al", "N", "N", "N", "N", "N", "N", "N", "N", "Ga", "Ga", "Ga", "Ga", "Ga", "Ga", "Ga", "Ga", "Al", "N", "N", "N", "N", "N", "Al", "N", "Al", "Al", "Al", "N", "Al", "Al", "N", "Al", "N", "N", "N", "N", "N", "Zr", "N", "Zr", "Zr", "N", "Ga", "Zr", "Zr", "Zr", "Ni", "Ni", "Ni", "Ni", "Ni", "Ni", "N", "N", "Zr", "Zr", "Zr", "Zr", "Zr", "Zr", "Ni", "Ni", "Ni", "Ni", "Ni", "Ni", "Zr", "Zr", "Zr", "Zr", "Zr", "Zr", "Ni", "Ni", "Ni", "Ni", "Ni", "Ni", "Zr", "Zr", "Zr"], "cartesian_positions_angstrom": [[-1.045, 2.652, -15.055], [-9.41, 2.689, -15.102], [-5.216, 2.671, -15.058], [-1.093, 5.448, -14.264], [-5.164, 0.013, -14.268], [-9.409, 5.362, -14.203], [-11.534, 3.925, -13.849], [-3.131, 3.788, -13.753], [-7.296, 3.925, -13.851], [-9.42, 1.58, -13.162], [-3.123, 0.929, -12.866], [-7.392, 1.094, -12.712], [-11.446, 1.096, -12.704], [-5.375, 3.885, -12.288], [-9.432, 3.611, -12.219], [-0.868, 3.876, -12.28], [-3.147, 5.608, -10.586], [-10.979, 2.604, -10.619], [-9.437, 5.268, -10.591], [-1.549, 2.85, -10.422], [-12.583, 5.428, -10.636], [-6.287, -0.013, -10.644], [-4.742, 2.855, -10.421], [-7.892, 2.607, -10.618], [-3.146, 1.956, -9.855], [-12.607, 1.802, -9.882], [-1.638, 4.689, -9.764], [-11.064, 4.458, -9.882], [-9.434, 1.646, -9.891], [-6.266, 1.808, -9.882], [-7.804, 4.461, -9.885], [-4.656, 4.694, -9.76], [0.003, 1.804, -7.906], [-3.145, 1.851, -7.874], [-1.584, 4.587, -7.845], [-11.022, 4.506, -7.916], [-9.436, 1.768, -7.919], [-7.848, 4.508, -7.918], [-6.293, 1.805, -7.906], [-4.708, 4.588, -7.843], [-1.566, 2.74, -7.325], [0.014, 5.453, -7.302], [-7.869, 2.694, -7.335], [-11.003, 2.693, -7.334], [-4.724, 2.74, -7.324], [-9.436, 5.408, -7.34], [-3.145, 0.054, -7.263], [-6.305, 0.006, -7.301], [-9.436, -0.015, -5.443], [-11.003, 2.715, -5.438], [-6.301, 5.448, -5.417], [-7.869, 2.715, -5.439], [-3.145, 5.462, -5.392], [-4.725, 2.732, -5.428], [0.011, -0.0, -5.418], [-1.565, 2.732, -5.428], [-11.004, 4.529, -4.758], [-12.578, 1.818, -4.756], [-7.868, 4.529, -4.758], [-9.436, 1.802, -4.764], [-4.723, 4.545, -4.752], [-6.294, 1.819, -4.756], [-1.567, 4.545, -4.752], [-3.145, 1.836, -4.752], [-11.009, 4.54, -2.798], [-12.582, 1.816, -2.798], [-7.864, 4.54, -2.798], [-9.436, 1.816, -2.798], [-4.718, 4.54, -2.798], [-6.291, 1.816, -2.798], [-1.573, 4.54, -2.798], [-3.145, 1.816, -2.798], [-9.436, 0.0, -2.226], [-11.009, 2.724, -2.226], [-6.291, 5.448, -2.226], [-7.864, 2.724, -2.226], [-3.145, 5.448, -2.226], [-4.718, 2.724, -2.226], [0.0, 0.0, -2.226], [-1.573, 2.724, -2.226], [-9.436, 0.0, -0.334], [-11.009, 2.724, -0.334], [-6.291, 5.448, -0.334], [-7.864, 2.724, -0.334], [-3.145, 5.448, -0.334], [-4.718, 2.724, -0.334], [0.0, 0.0, -0.334], [-1.573, 2.724, -0.334], [-11.009, 4.54, 0.334], [-12.582, 1.816, 0.334], [-7.864, 4.54, 0.334], [-9.436, 1.816, 0.334], [-4.718, 4.54, 0.334], [-6.291, 1.816, 0.334], [-1.573, 4.54, 0.334], [-3.145, 1.816, 0.334], [-11.009, 4.54, 2.3], [-12.582, 1.816, 2.3], [-7.864, 4.54, 2.3], [-9.436, 1.816, 2.3], [-4.718, 4.54, 2.3], [-6.291, 1.816, 2.3], [-1.573, 4.54, 2.3], [-3.145, 1.816, 2.3], [-9.436, 0.0, 2.872], [-11.009, 2.724, 2.872], [-6.291, 5.448, 2.872], [-7.864, 2.724, 2.872], [-3.145, 5.448, 2.872], [-4.718, 2.724, 2.872], [0.0, 0.0, 2.872], [-1.573, 2.724, 2.872], [-9.451, 0.019, 4.743], [-11.023, 2.739, 4.77], [-6.28, 5.449, 4.752], [-7.868, 2.734, 4.748], [-3.135, 5.451, 4.76], [-4.709, 2.71, 4.758], [0.005, 0.006, 4.777], [-1.578, 2.716, 4.791], [-10.999, 4.555, 5.458], [-12.577, 1.815, 5.472], [-7.88, 4.563, 5.38], [-9.446, 1.83, 5.412], [-4.698, 4.527, 5.405], [-6.297, 1.824, 5.399], [-1.57, 4.544, 5.446], [-3.153, 1.801, 5.474], [-7.889, 2.814, 7.879], [-9.426, 1.867, 7.354], [-4.7, 4.504, 7.338], [-7.883, 4.601, 7.308], [-10.96, 4.575, 7.422], [-1.57, 4.534, 7.401], [-1.586, 2.724, 7.978], [-6.328, 1.82, 7.358], [-6.267, 5.42, 7.841], [-10.95, 2.76, 8.011], [-9.392, 0.102, 8.015], [-12.561, 1.81, 7.472], [-12.563, 5.395, 8.018], [-4.787, 2.727, 8.001], [-3.182, 1.781, 7.474], [-3.166, 5.372, 8.044], [-6.251, 5.305, 9.667], [-10.836, 2.759, 9.875], [-12.512, 5.265, 9.906], [-9.143, 0.261, 9.915], [-3.231, 5.248, 9.954], [-6.896, 1.622, 10.399], [-5.023, 2.674, 9.872], [-12.483, 1.756, 10.568], [-3.316, 1.757, 10.632], [-1.615, 2.736, 9.837], [-7.794, 4.255, 10.345], [-10.6, 4.541, 10.931], [-1.587, 4.499, 11.083], [-5.049, 4.448, 11.174], [-9.617, 1.756, 11.282], [-5.46, 1.726, 12.522], [-1.347, 1.868, 12.672], [-7.671, 0.458, 12.707], [-11.953, 0.299, 13.012], [-3.359, 0.36, 13.063], [-9.862, 3.269, 12.544], [-5.571, 3.504, 13.194], [-7.816, 3.046, 13.194], [-11.675, 2.886, 13.537], [-3.426, 3.029, 13.614], [-9.731, 0.15, 14.246], [-1.359, 0.088, 14.522], [-5.631, -0.026, 14.301], [-9.699, 2.864, 15.242], [-1.325, 2.85, 15.287], [-5.646, 2.756, 15.098], [-7.702, 1.267, 15.501], [-11.776, 1.298, 15.722], [-3.494, 1.295, 15.717], [-7.664, 3.995, 16.463], [-11.777, 4.036, 16.485], [-3.521, 4.01, 16.533], [-9.691, 1.388, 17.33], [-1.355, 1.419, 17.397], [-5.636, 1.407, 17.302], [-9.73, 4.121, 18.16], [-1.357, 4.101, 18.094], [-5.589, 4.177, 18.169], [-7.661, 2.573, 18.745], [-11.826, 2.532, 18.653], [-3.471, 2.563, 18.692], [-7.684, 5.272, 19.452], [-11.846, 5.238, 19.437], [-3.44, 5.282, 19.433]]}}, {"contact_face": "(110)", "contact_strains_percent": [3.9, 3.3], "area_angstrom2": 68.5, "formula": "Al32Ga32N73Ni24Zr31", "electron_barrier_eV": 1.28, "hole_barrier_eV": 2.9, "interface_energy_J_per_m2": -0.5, "rough_electron_barrier_at_the_opposite_face_eV": 0.7, "k_mesh": [6, 2, 1], "largest_force_eV_per_angstrom": 0.073, "relaxation_settled": true, "thickest_mixed_layer_angstrom": 2.0, "contact_atoms": 55, "contact_atoms_over_3.6_angstrom_from_the_semiconductors": 29, "structure_from_the_learned_potential": {"lattice_angstrom": [[0.0, 5.448, 0.0], [-12.582, 0.0, 0.0], [5.222, 1.716, 35.469]], "species": ["Zr", "Zr", "Zr", "Ni", "Ni", "Ni", "Ni", "Ni", "Ni", "N", "Zr", "Zr", "Zr", "Zr", "Zr", "Zr", "N", "N", "N", "N", "N", "N", "N", "N", "Ga", "Ga", "Ga", "Ga", "Ga", "Ga", "Ga", "Ga", "N", "N", "N", "N", "N", "N", "N", "N", "Al", "Al", "Al", "Al", "Al", "Al", "Al", "Al", "N", "N", "N", "N", "N", "N", "N", "N", "Ga", "Ga", "Ga", "Ga", "Ga", "Ga", "Ga", "Ga", "N", "N", "N", "N", "N", "N", "N", "N", "Al", "Al", "Al", "Al", "Al", "Al", "Al", "Al", "N", "N", "N", "N", "N", "N", "N", "N", "Ga", "Ga", "Ga", "Ga", "Ga", "Ga", "Ga", "Ga", "N", "N", "N", "N", "N", "N", "N", "N", "Al", "Al", "Al", "Al", "Al", "Al", "Al", "Al", "N", "N", "N", "N", "N", "N", "N", "N", "Ga", "Ga", "Ga", "Ga", "Ga", "Ga", "Ga", "Ga", "Al", "N", "N", "N", "N", "N", "Al", "Al", "Al", "Al", "N", "Al", "N", "N", "Al", "Al", "Zr", "N", "N", "N", "N", "N", "N", "Zr", "Zr", "Zr", "Zr", "Zr", "Zr", "N", "N", "Ni", "Ni", "Ni", "Ni", "Ni", "Ni", "Zr", "Zr", "Zr", "Zr", "Zr", "Zr", "Ni", "Ni", "Ni", "Ni", "Ni", "Ni", "Zr", "Zr", "Zr", "Zr", "Zr", "Zr", "Ni", "Ni", "Ni", "Ni", "Ni", "Ni", "Zr", "Zr", "Zr"], "cartesian_positions_angstrom": [[-0.537, 4.942, -15.072], [-4.639, 4.901, -15.098], [-8.82, 5.049, -15.04], [-8.93, 2.239, -14.312], [-0.452, 2.176, -14.281], [-4.604, 2.019, -13.982], [-11.008, 3.895, -13.933], [-2.507, 3.732, -13.783], [-6.597, 3.618, -13.716], [-7.82, 4.894, -13.186], [-2.439, 1.081, -12.762], [-11.109, 1.102, -12.847], [-6.862, 1.117, -12.605], [-4.489, 3.923, -12.254], [-0.334, 3.708, -12.203], [-9.158, 3.684, -12.169], [-11.014, 2.615, -10.743], [-3.18, 0.071, -10.644], [-1.555, 2.694, -10.615], [-9.451, 5.326, -10.601], [-0.005, 5.346, -10.659], [-6.253, 0.116, -10.574], [-7.868, 2.691, -10.616], [-4.712, 2.889, -10.395], [-0.001, 1.709, -9.906], [-9.432, 1.696, -9.904], [-3.157, 1.881, -9.848], [-1.666, 4.569, -9.853], [-11.022, 4.459, -9.864], [-7.773, 4.576, -9.847], [-6.267, 1.917, -9.795], [-4.732, 4.734, -9.68], [0.01, 1.786, -7.964], [-9.439, 1.788, -7.961], [-1.585, 4.537, -7.931], [-11.021, 4.5, -7.942], [-3.143, 1.832, -7.908], [-7.851, 4.544, -7.922], [-6.294, 1.836, -7.876], [-4.711, 4.594, -7.808], [-1.558, 2.714, -7.325], [-0.0, 5.43, -7.323], [-11.008, 2.69, -7.329], [-7.879, 2.725, -7.311], [-4.715, 2.743, -7.282], [-9.445, 5.428, -7.327], [-3.123, 0.032, -7.262], [-6.309, 0.025, -7.254], [-9.443, -0.005, -5.456], [-11.011, 2.713, -5.456], [-6.303, 5.457, -5.404], [-7.877, 2.724, -5.442], [-3.135, 5.457, -5.411], [-4.715, 2.729, -5.421], [0.002, -0.005, -5.453], [-1.564, 2.727, -5.452], [-11.01, 4.531, -4.756], [-12.58, 1.81, -4.753], [-7.876, 4.538, -4.743], [-9.442, 1.809, -4.751], [-4.718, 4.549, -4.739], [-6.297, 1.83, -4.74], [-1.564, 4.538, -4.745], [-3.138, 1.828, -4.74], [-11.009, 4.54, -2.798], [-12.582, 1.816, -2.798], [-7.864, 4.54, -2.798], [-9.436, 1.816, -2.798], [-4.718, 4.54, -2.798], [-6.291, 1.816, -2.798], [-1.573, 4.54, -2.798], [-3.145, 1.816, -2.798], [-9.436, 0.0, -2.226], [-11.009, 2.724, -2.226], [-6.291, 5.448, -2.226], [-7.864, 2.724, -2.226], [-3.145, 5.448, -2.226], [-4.718, 2.724, -2.226], [0.0, 0.0, -2.226], [-1.573, 2.724, -2.226], [-9.436, 0.0, -0.334], [-11.009, 2.724, -0.334], [-6.291, 5.448, -0.334], [-7.864, 2.724, -0.334], [-3.145, 5.448, -0.334], [-4.718, 2.724, -0.334], [0.0, 0.0, -0.334], [-1.573, 2.724, -0.334], [-11.009, 4.54, 0.334], [-12.582, 1.816, 0.334], [-7.864, 4.54, 0.334], [-9.436, 1.816, 0.334], [-4.718, 4.54, 0.334], [-6.291, 1.816, 0.334], [-1.573, 4.54, 0.334], [-3.145, 1.816, 0.334], [-11.009, 4.54, 2.3], [-12.582, 1.816, 2.3], [-7.864, 4.54, 2.3], [-9.436, 1.816, 2.3], [-4.718, 4.54, 2.3], [-6.291, 1.816, 2.3], [-1.573, 4.54, 2.3], [-3.145, 1.816, 2.3], [-9.436, 0.0, 2.872], [-11.009, 2.724, 2.872], [-6.291, 5.448, 2.872], [-7.864, 2.724, 2.872], [-3.145, 5.448, 2.872], [-4.718, 2.724, 2.872], [0.0, 0.0, 2.872], [-1.573, 2.724, 2.872], [-9.427, -0.001, 4.774], [-10.993, 2.702, 4.782], [-6.306, 5.472, 4.784], [-7.856, 2.733, 4.802], [-3.158, 5.436, 4.77], [-4.735, 2.725, 4.764], [-0.002, -0.019, 4.785], [-1.57, 2.727, 4.781], [-10.984, 4.527, 5.397], [-12.571, 1.807, 5.384], [-7.859, 4.549, 5.452], [-9.413, 1.803, 5.454], [-4.748, 4.538, 5.416], [-6.286, 1.825, 5.467], [-1.592, 4.544, 5.399], [-3.169, 1.817, 5.362], [-1.595, 2.675, 7.818], [-3.158, 1.836, 7.305], [0.005, 1.779, 7.389], [-10.984, 4.521, 7.352], [-1.62, 4.536, 7.438], [-4.742, 4.568, 7.379], [-9.44, 5.394, 8.048], [-3.218, 0.078, 7.906], [-12.555, 5.388, 7.866], [-4.635, 2.789, 7.993], [-7.855, 4.56, 7.432], [-11.007, 2.732, 7.928], [-9.418, 1.789, 7.484], [-6.242, 1.841, 7.501], [-6.287, 5.444, 8.033], [-7.839, 2.755, 7.983], [-1.791, 4.323, 10.245], [-3.214, 0.23, 9.784], [-12.609, 5.297, 9.73], [-11.131, 2.8, 9.792], [-4.375, 2.913, 9.881], [-6.282, 5.398, 9.947], [-7.816, 2.83, 9.867], [-6.102, 1.907, 10.626], [-9.496, 1.842, 10.664], [-0.28, 1.77, 10.384], [-7.824, 4.561, 11.16], [-4.555, 4.597, 11.077], [-11.168, 4.498, 11.1], [-9.507, 5.324, 9.984], [-2.712, 4.304, 12.326], [-2.959, 1.788, 10.858], [-7.802, 1.718, 12.68], [-11.845, 1.502, 12.636], [-1.299, 3.042, 12.536], [-9.802, 3.284, 13.019], [-5.945, 3.424, 12.979], [-9.809, 0.622, 13.76], [-1.725, 0.541, 13.272], [-5.741, 0.731, 13.72], [-7.822, 3.486, 14.632], [-3.602, 3.387, 14.085], [-12.033, 3.46, 14.346], [-7.779, 0.729, 15.429], [-3.613, 0.704, 15.19], [-12.072, 0.713, 15.19], [-9.946, 2.282, 15.856], [-5.682, 2.301, 15.829], [-1.581, 2.307, 15.492], [-9.993, 5.008, 16.613], [-5.601, 5.027, 16.585], [-1.589, 5.045, 16.449], [-7.821, 2.288, 17.51], [-3.532, 2.31, 17.346], [-12.133, 2.264, 17.349], [-7.848, 5.025, 18.214], [-3.57, 5.023, 18.277], [-12.083, 5.039, 18.131], [-9.988, 1.16, 18.702], [-5.716, 1.145, 18.735], [-1.519, 1.167, 18.729], [-10.029, 3.872, 19.574], [-5.716, 3.898, 19.521], [-1.458, 3.934, 19.576]]}, "structure_relaxed_in_r2scan": {"lattice_angstrom": [[0.0, 5.448, 0.0], [-12.582, 0.0, 0.0], [5.287, 1.77, 35.436]], "species": ["Zr", "Zr", "Zr", "Ni", "Ni", "Ni", "Ni", "Ni", "Ni", "N", "Zr", "Zr", "Zr", "Zr", "Zr", "Zr", "N", "N", "N", "N", "N", "N", "N", "N", "Ga", "Ga", "Ga", "Ga", "Ga", "Ga", "Ga", "Ga", "N", "N", "N", "N", "N", "N", "N", "N", "Al", "Al", "Al", "Al", "Al", "Al", "Al", "Al", "N", "N", "N", "N", "N", "N", "N", "N", "Ga", "Ga", "Ga", "Ga", "Ga", "Ga", "Ga", "Ga", "N", "N", "N", "N", "N", "N", "N", "N", "Al", "Al", "Al", "Al", "Al", "Al", "Al", "Al", "N", "N", "N", "N", "N", "N", "N", "N", "Ga", "Ga", "Ga", "Ga", "Ga", "Ga", "Ga", "Ga", "N", "N", "N", "N", "N", "N", "N", "N", "Al", "Al", "Al", "Al", "Al", "Al", "Al", "Al", "N", "N", "N", "N", "N", "N", "N", "N", "Ga", "Ga", "Ga", "Ga", "Ga", "Ga", "Ga", "Ga", "Al", "N", "N", "N", "N", "N", "Al", "Al", "Al", "Al", "N", "Al", "N", "N", "Al", "Al", "Zr", "N", "N", "N", "N", "N", "N", "Zr", "Zr", "Zr", "Zr", "Zr", "Zr", "N", "N", "Ni", "Ni", "Ni", "Ni", "Ni", "Ni", "Zr", "Zr", "Zr", "Zr", "Zr", "Zr", "Ni", "Ni", "Ni", "Ni", "Ni", "Ni", "Zr", "Zr", "Zr", "Zr", "Zr", "Zr", "Ni", "Ni", "Ni", "Ni", "Ni", "Ni", "Zr", "Zr", "Zr"], "cartesian_positions_angstrom": [[-0.509, 4.849, -15.096], [-4.699, 4.862, -15.115], [-8.877, 4.979, -15.021], [-8.929, 2.175, -14.344], [-0.517, 2.096, -14.312], [-4.628, 2.064, -14.163], [-11.059, 3.768, -13.921], [-2.535, 3.696, -13.861], [-6.65, 3.574, -13.692], [-7.919, 4.835, -13.14], [-2.528, 0.957, -12.875], [-11.265, 1.018, -12.759], [-6.704, 0.909, -12.715], [-4.485, 3.786, -12.324], [-0.452, 3.66, -12.274], [-9.199, 3.548, -12.194], [-10.992, 2.61, -10.672], [-3.156, 0.077, -10.638], [-1.543, 2.745, -10.51], [-9.467, 5.319, -10.568], [0.021, 5.363, -10.64], [-6.268, 0.103, -10.56], [-7.894, 2.702, -10.536], [-4.714, 2.872, -10.373], [0.002, 1.729, -9.908], [-9.434, 1.679, -9.882], [-3.147, 1.879, -9.867], [-1.636, 4.597, -9.85], [-11.026, 4.45, -9.871], [-7.805, 4.568, -9.868], [-6.286, 1.904, -9.827], [-4.722, 4.722, -9.737], [0.01, 1.788, -7.927], [-9.442, 1.786, -7.911], [-1.584, 4.558, -7.898], [-11.019, 4.5, -7.905], [-3.139, 1.832, -7.892], [-7.847, 4.545, -7.897], [-6.291, 1.84, -7.869], [-4.712, 4.598, -7.826], [-1.558, 2.725, -7.343], [0.006, 5.434, -7.323], [-11.009, 2.692, -7.327], [-7.876, 2.725, -7.327], [-4.712, 2.748, -7.317], [-9.441, 5.424, -7.332], [-3.131, 0.037, -7.278], [-6.304, 0.031, -7.281], [-9.44, -0.008, -5.435], [-11.008, 2.714, -5.432], [-6.297, 5.457, -5.402], [-7.871, 2.726, -5.43], [-3.136, 5.459, -5.401], [-4.714, 2.735, -5.423], [0.004, -0.003, -5.431], [-1.563, 2.728, -5.441], [-11.008, 4.531, -4.762], [-12.581, 1.812, -4.761], [-7.87, 4.539, -4.755], [-9.437, 1.808, -4.761], [-4.717, 4.55, -4.753], [-6.292, 1.83, -4.756], [-1.565, 4.539, -4.756], [-3.139, 1.831, -4.756], [-11.009, 4.54, -2.798], [-12.582, 1.816, -2.798], [-7.864, 4.54, -2.798], [-9.436, 1.816, -2.798], [-4.718, 4.54, -2.798], [-6.291, 1.816, -2.798], [-1.573, 4.54, -2.798], [-3.145, 1.816, -2.798], [-9.436, 0.0, -2.226], [-11.009, 2.724, -2.226], [-6.291, 5.448, -2.226], [-7.864, 2.724, -2.226], [-3.145, 5.448, -2.226], [-4.718, 2.724, -2.226], [0.0, 0.0, -2.226], [-1.573, 2.724, -2.226], [-9.436, 0.0, -0.334], [-11.009, 2.724, -0.334], [-6.291, 5.448, -0.334], [-7.864, 2.724, -0.334], [-3.145, 5.448, -0.334], [-4.718, 2.724, -0.334], [0.0, 0.0, -0.334], [-1.573, 2.724, -0.334], [-11.009, 4.54, 0.334], [-12.582, 1.816, 0.334], [-7.864, 4.54, 0.334], [-9.436, 1.816, 0.334], [-4.718, 4.54, 0.334], [-6.291, 1.816, 0.334], [-1.573, 4.54, 0.334], [-3.145, 1.816, 0.334], [-11.009, 4.54, 2.3], [-12.582, 1.816, 2.3], [-7.864, 4.54, 2.3], [-9.436, 1.816, 2.3], [-4.718, 4.54, 2.3], [-6.291, 1.816, 2.3], [-1.573, 4.54, 2.3], [-3.145, 1.816, 2.3], [-9.436, 0.0, 2.872], [-11.009, 2.724, 2.872], [-6.291, 5.448, 2.872], [-7.864, 2.724, 2.872], [-3.145, 5.448, 2.872], [-4.718, 2.724, 2.872], [0.0, 0.0, 2.872], [-1.573, 2.724, 2.872], [-9.43, 0.004, 4.759], [-10.999, 2.714, 4.768], [-6.301, 5.458, 4.766], [-7.86, 2.72, 4.79], [-3.154, 5.443, 4.753], [-4.734, 2.725, 4.757], [-0.004, -0.009, 4.764], [-1.57, 2.727, 4.753], [-10.993, 4.538, 5.411], [-12.582, 1.813, 5.408], [-7.866, 4.546, 5.449], [-9.43, 1.802, 5.463], [-4.737, 4.541, 5.422], [-6.285, 1.811, 5.474], [-1.589, 4.539, 5.417], [-3.154, 1.821, 5.388], [-1.599, 2.699, 7.93], [-3.148, 1.833, 7.314], [-0.004, 1.799, 7.373], [-10.991, 4.534, 7.35], [-1.607, 4.542, 7.398], [-4.737, 4.551, 7.361], [-9.442, 5.401, 8.061], [-3.203, 0.057, 7.921], [-12.564, 5.412, 7.895], [-4.647, 2.764, 7.988], [-7.869, 4.548, 7.402], [-11.024, 2.741, 7.942], [-9.436, 1.793, 7.452], [-6.258, 1.814, 7.476], [-6.292, 5.408, 8.04], [-7.854, 2.745, 7.982], [-1.73, 4.416, 10.406], [-3.246, 0.167, 9.777], [-12.58, 5.342, 9.751], [-11.13, 2.799, 9.794], [-4.446, 2.838, 9.854], [-6.288, 5.353, 9.936], [-7.832, 2.803, 9.84], [-6.142, 1.853, 10.579], [-9.496, 1.836, 10.663], [-0.234, 1.776, 10.486], [-7.827, 4.536, 11.2], [-4.546, 4.513, 11.036], [-11.142, 4.497, 11.13], [-9.483, 5.331, 9.978], [-2.742, 4.401, 12.392], [-2.909, 1.77, 10.76], [-7.751, 1.742, 12.662], [-11.822, 1.586, 12.692], [-1.291, 3.145, 12.638], [-9.77, 3.347, 13.02], [-5.918, 3.438, 12.999], [-9.764, 0.684, 13.73], [-1.711, 0.617, 13.308], [-5.707, 0.76, 13.71], [-7.788, 3.489, 14.596], [-3.585, 3.469, 14.135], [-11.98, 3.575, 14.378], [-7.737, 0.747, 15.376], [-3.58, 0.738, 15.217], [-12.028, 0.764, 15.194], [-9.904, 2.328, 15.838], [-5.647, 2.311, 15.824], [-1.535, 2.355, 15.518], [-9.945, 5.063, 16.575], [-5.584, 5.049, 16.566], [-1.543, 5.053, 16.46], [-7.774, 2.268, 17.476], [-3.505, 2.302, 17.346], [-12.083, 2.254, 17.343], [-7.797, 5.008, 18.157], [-3.548, 5.012, 18.238], [-12.032, 5.016, 18.128], [-9.922, 1.151, 18.698], [-5.68, 1.151, 18.709], [-1.495, 1.157, 18.716], [-9.945, 3.868, 19.471], [-5.684, 3.886, 19.497], [-1.472, 3.935, 19.531]]}}], "notes_on_the_results": {"notes": ["in cells 1 and 2 one or more of the contact's atoms have at least four N neighbours, as in their nitride, which the mixed layer's thickness can miss; the barrier is that of this reacted interface", "in cells 1 and 2 the two interfaces together hold much more N than the semiconductor's formula gives, as the search could add and remove atoms; a real contact with less N to draw on could have another barrier", "in all of its cells the two crystals have mixed, so the interface isn't abrupt: the barrier there is that of the mixed layer found, and not of the contact's own crystal and face, and the interface energy includes the heat of that reaction, as far as this thin cell and short search let it go", "the search could add or remove atoms at the chemical potentials given, as if from a reservoir, and the interface energy includes what that gained; had the two crystals been their only source, with pure elements left over or the alloy's proportions shifted, the same cells would give 0.47 J/m², or less if those elements reacted in turn"]}, "run_times": ["structure search with the learned potential PET-MAD, 5 runs (165 to 201 atoms): 780 to 1,135 s each on 16 vCPUs (AMD EPYC, Intel Xeon).", "r²SCAN relaxation in our DFT code, 2 runs (192 to 193 atoms): 471 to 687 s each on 16 vCPUs (AMD EPYC).", "r²SCAN single point in our DFT code (193 atoms): 2,433 s on 16 vCPUs (Intel Xeon).", "r²SCAN single point in our DFT code (192 atoms): 178 s on 16 vCPUs (AMD EPYC)."]}